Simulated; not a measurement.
{"formula": "Y6Pd2Ga", "space_group": "Immm", "property": "optical response and colour of a metal", "method": {"name": "r²SCAN", "program": "dft", "known_error": "In our tests on 21 metals, its reflectance near 633 nm missed the measured one by 4 percentage points in the median, but by 19 to 28 in copper, TiN and AuAl₂, and in an earlier test by 38 in VN."}, "notes": ["The spectrum is that of independent particles, without local fields or spin–orbit coupling. The free electrons' damping isn't calculated, but taken as 0.1 eV. The transitions between bands are smeared by 0.1 eV, and their lifetimes, which would smooth peaks and dips, are left out.", "A reflectance is a flat surface's at normal incidence, and the colour is that of its mirror reflection in daylight. They and ε are means over polarisations. The film is free-standing and has that mean ε, and the sunlight is AM1.5G. The sphere is far smaller than the wavelength, and a value for a range is a mean over photon energy.", "The lowest plasmon is taken as the first energy at which ε₁ rises through zero with an ε₂ under 2, or under 5 if that zero is sharp. The strongest peak of energy loss can lie far higher. Over 8 eV ε₁ often grazes zero, so the plasmon can be many eV wide, and another zero could have counted. Its energy hasn't been tested against measurement."], "values": {"unscreened_plasma_energy_of_free_electrons_eV": 1.6, "least_unscreened_plasma_energy_over_polarisations_eV": 1.43, "polarisation_of_plasmon_and_onset": "along a", "lowest_plasmon_eV": 12.25, "interband_onset_eV": null, "reflectance_percent": {"450 nm": 51, "550 nm": 54, "633 nm": 54, "650 nm": 56}, "permittivity_at_633_nm": {"ε1": -3.2, "ε2": 17}, "interband_ε2": {"0.5 eV": 62, "0.75 eV": 50, "1 eV": 34, "1.25 eV": 30, "1.5 eV": 27, "2 eV": 16, "3 eV": 8.9, "5 eV": 6.6}, "plasmonic_quality_−ε1/ε2_at_633_nm": 0.19, "colour_CIELAB": {"L*": 78, "a*": -2, "b*": 3, "C*": 4}, "sunlight_absorbed_by_an_opaque_piece_percent": 43, "daylight_through_a_10_nm_film_percent": 28, "width_of_hyperbolic_range_eV": 0.0, "absorption_of_a_small_sphere_in_water_um2_per_um3": {"400 to 700 nm": 22, "700 to 1350 nm": 5.4}, "mean_interband_ε2_from_800_to_2500_nm": 39}, "structure": {"cell": {"a": 9.435, "b": 9.789, "c": 10.222}, "sites": [["Y", "8l", 0, 0.3077, 0.2366], ["Y", "8m", 0.2, 0, 0.1693], ["Y", "8n", 0.2852, 0.3218, 0], ["Pd", "4g", 0, 0.1571, 0], ["Pd", "4i", 0, 0, 0.3659], ["Ga", "2b", 0, 0.5, 0.5], ["Ga", "2d", 0.5, 0, 0.5]], "relaxed_in": "r²SCAN", "starting_structure": "a calculated one from the Alexandria database"}, "ground_state": {"method": "r²SCAN", "program": "dft", "energy_above_hull_meV_per_atom": 26, "magnetic_order": "none"}, "notes_on_the_results": {"notes": ["The free electrons' plasma energy is 1.60 eV (1.8 along a, 1.5 along b and 1.4 along c). The plasmon is given for light polarised along a, where the crystal conducts best. That polarisation's ε₁ first rises through zero at 1.04 eV, but with an ε₂ of 24 that is too damped to count as a plasmon. The lowest zero that is sharp, or has little loss, is the plasmon at 12.25 eV.", "For light polarised along a, the ε₂ of the transitions between bands is already over 1 at 0.3 eV, the lowest energy that is looked at, so no onset is given. A clear window, in which it stays under 1 just above the plasmon, is looked for only where the plasmon lies under 5 eV.", "At 633 nm, depending on the polarisation, it reflects 53% along a, 50% along b and 60% along c, a contrast of 10 points.", "The absorption of a small sphere of it in water has no strong, clear peak between 0.5 and 5 eV, but rises to 76 μm² per μm³ by 5 eV. The sphere's plasmon needs ε₁ near −3.5 and a small ε₂.", "From 0.3 eV, the lowest energy that is looked at, to 1.54 eV, ε₁ is negative for one polarisation and positive for another, and that is the widest of several such stretches. But to count as hyperbolic it has to be larger in size than ε₂ in both, and no such range is 0.05 eV wide. Within that stretch it comes nearest at 1.12 eV, where ε is 2.0 + 25i along a, −7.9 + 33i along b and 9.9 + 42i along c."]}, "run_times": {"this_property": ["r²SCAN single point with independent-particle optics (18 atoms, 5×5×5 k-mesh, 326 bands, k·p interpolation between the k-points): 77 s on 16 vCPUs (Intel Xeon)."]}}